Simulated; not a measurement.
{"formula": "Hf4Al3C6", "space_group": "P6_3/mmc", "property": "relaxed structure and formation energy", "method": {"name": "r²SCAN", "program": "dft", "known_error": "On alloys and other crystals with few anions or none in our tests, it missed measured formation enthalpies by 0.05 eV per atom and volumes by 1.5% on average. Its competing phases and elements may have used any of our builds. Put on one zero, their energies agreed within 0.13 meV per atom in nine of ten, but about one magnetic run in fifty ended in another state."}, "notes": ["A learned potential took the relaxation's first steps, and DFT finished it. No distortion of lower symmetry was looked for, except any that an order of spins or orbitals brings, so the crystal may be unstable against one.", "The values with spin–orbit coupling rest on a further run, with no atom moved. All the others leave it out.", "The hull is built from a list of measured and predicted phases of these elements, in the same method. Most of those were relaxed by a learned potential and then loosely by DFT, which in a few left the potential's cell as it was.", "In our tests the cohesive energies of 22 transition metals missed by 0.4 eV per atom on average, and a compound carries its elements' errors in proportion.", "The states at the Fermi level are averaged over about 0.1 eV.", "A label such as Hf1 counts that element's sites, in the structure's order.", "The formation energy is relative to hcp Hf, fcc Al and graphite.", "Our list of phases has no other structure of this formula, so none was compared."], "values": {"formation_energy_eV_per_atom": -0.772, "energy_above_hull_meV_per_atom": 0, "cohesive_energy_eV_per_atom": 7.07, "band_gap_eV": 0.0, "states_at_fermi_level_per_eV_per_atom": 0.06, "unenhanced_sommerfeld_coefficient_mJ_per_K2_per_mol_of_atoms": 0.15, "density_g_per_cm3": 9.25, "volume_Å3_per_atom": 11.98, "magnetic_order": "none", "formation_energy_with_spin_orbit_eV_per_atom": -0.771, "band_gap_with_spin_orbit_eV": 0.0, "states_at_fermi_level_with_spin_orbit_per_eV_per_atom": 0.06, "dimensions_of_bonding": 3, "is_polar": false, "nearest_neighbours_Å": {"Al–C": 1.91, "Hf–C": 2.26}, "neighbours": {"Hf1": "6 C (3 at 2.26 and 3 at 2.47 Å), 3 Al at 2.96 Å and 9 Hf (3 at 3.24 and 6 at 3.31 Å) [HfC₆ octahedron, angles 84 to 94°]", "Hf2": "6 C (3 at 2.31 and 3 at 2.37 Å) and 12 Hf (3 at 3.23, 3 at 3.24 and 6 at 3.31 Å) [HfC₆ octahedron]", "Al1": "5 C (3 at 1.91 and 2 at 2.72 Å) [AlC₃ trigonal plane]", "Al2": "4 C (1 at 2.01 and 3 at 2.04 Å), 3 Al at 2.78 Å and 3 Hf at 2.96 Å [AlC₄ tetrahedron]", "C1 and C4": "6 Hf at 2.26 to 2.37 Å", "C2": "5 Al (3 at 1.91 and 2 at 2.01 Å)", "C3": "4 Al (3 at 2.04 and 1 at 2.72 Å) and 3 Hf at 2.47 Å"}, "lowest_mixture_of_other_formulas": [{"formula": "Hf3Al3C5", "space_group": "P6_3/mmc", "share_of_atoms": 0.846, "formation_energy_eV_per_atom": -0.713, "structure_is_from": "the Materials Project"}, {"formula": "HfC", "space_group": "Fm-3m", "share_of_atoms": 0.154, "formation_energy_eV_per_atom": -1.086, "structure_is_from": "the Materials Project"}], "energy_above_that_mixture_meV_per_atom": -1}, "structure": {"cell": {"a": 3.315, "c": 32.724}, "sites": [["Hf", "4e", 0, 0, 0.1195], ["Hf", "4f", "1/3", "2/3", 0.0397], ["Al", "2c", "1/3", "2/3", 0.25], ["Al", "4f", "1/3", "2/3", 0.6884], ["C", "2a", 0, 0, 0], ["C", "2d", "1/3", "2/3", 0.75], ["C", "4f", "1/3", "2/3", 0.167], ["C", "4f", "1/3", "2/3", 0.5825]], "relaxed_in": "r²SCAN", "before_relaxation": {"source": "a guess, made by putting other elements into another crystal's structure, and relaxing or resizing it with learned potentials", "space_group": "P6_3/mmc", "cell": {"a": 3.313, "c": 32.779}, "sites": [["Hf", "4e", 0, 0, 0.1197], ["Hf", "4f", "1/3", "2/3", 0.0399], ["Al", "2c", "1/3", "2/3", 0.25], ["Al", "4f", "1/3", "2/3", 0.6885], ["C", "2a", 0, 0, 0], ["C", "2d", "1/3", "2/3", 0.75], ["C", "4f", "1/3", "2/3", 0.1671], ["C", "4f", "1/3", "2/3", 0.5825]]}}, "notes_on_the_results": {"notes": ["Through its 6 C, Hf1 shares edges with 9 Hf and 3 Al, and corners with 3 Hf (Hf–C–Hf 176°) and 6 Al. Through its 6 C, Hf2 shares edges with 12 Hf, and corners with 6 Hf (Hf–C–Hf 176 to 180°). Through its 5 C, Al1 shares edges with 6 Al, and corners with 6 Hf and 6 Al (Al–C–Al 120°). Through its 4 C, Al2 shares edges with 3 Hf and 3 Al, and corners with 3 Hf and 7 Al (Al–C–Al 109 to 180°).", "The relaxed crystal is itself among the listed phases, one built by analogy with a form of Zr₄Al₃C₆.", "No lower state came from starting with parallel spins."]}, "run_times": {"relaxation_and_ground_state": ["The learned potential PET-MAD, first guess at the structure, which DFT may not use (26 atoms): 11 s on 4 vCPUs (Intel Xeon).", "r²SCAN single point, 2 runs (26 atoms): 29 s (49 k-points, spin-polarised) and 31 s (242 k-points, light settings) on 4 vCPUs (AMD EPYC).", "r²SCAN single point, 3 runs (26 atoms): from 15 s to 25 s (both of those: 242 k-points, spin-polarised, light settings) on 16 vCPUs (AMD EPYC), summing to 62 s.", "r²SCAN relaxation (26 atoms, 242 k-points, 5 steps): 24 s on 16 vCPUs (AMD EPYC).", "r²SCAN single point with band energies (26 atoms, 288 k-points, bands at 92 k-points): 28 s on 16 vCPUs (AMD EPYC).", "r²SCAN single point with density of states (26 atoms, 81 k-points, 648-point k-mesh for the density of states): 17 s on 16 vCPUs (AMD EPYC).", "r²SCAN+SOC single point with density of states (26 atoms, 81 k-points, 648-point k-mesh for the density of states): 67 s on 16 vCPUs (AMD EPYC).", "Together these used 58 vCPU-minutes."]}}